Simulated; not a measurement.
{"formula": "Fe(NH3)2C2O4", "space_group": "C2/c", "property": "infrared spectrum", "method": {"name": "r²SCAN+U+rVV10 (U = 2.5 eV on Fe), from the harmonic vibrations at Γ and the Born charges, with those charges from Berry phases, and with the electronic permittivity in HSE06", "program": "dft", "known_error": "In our tests of r²SCAN on 200 measured infrared and Raman lines of 41 crystals, half of the frequencies were within 1.6% and nine in ten within 7%, soft ones worst, but no intensity was compared with a measurement; none of those tests was on a magnet."}, "notes": ["In our tests HSE06's electronic permittivity was 5% below the measured one in MnO, and 7 to 25% below PBEsol+U's in four oxides.", "By symmetry, the optical modes are 22Ag + 23Bg, seen in Raman spectra alone; and 21Au + 21Bu, seen in infrared spectra alone.", "Only a few kinds of bond are examined in naming a mode's motion, so it may also stretch others.", "The lines are at their harmonic, transverse frequencies. Stability away from Γ wasn't calculated. Intensities are areas, averaged over directions and for a mole of the formula as it's written. A relative one has the largest as 100, and is null where symmetry forbids the line. Brackets give the direction of the field that is absorbed. Only the main shares of the kinetic energy are given.", "Harmonic stretches of bonds to H lie several per cent above the real ones.", "The remaining notes are on the crystal's structure and ground state.", "In our tests on oxides, the gap in r²SCAN with a U missed measured ones by 0.5 eV on average, and was about as often too wide as too narrow.", "r²SCAN+U+rVV10 can choose the wrong magnetic order, or give one to a crystal that really has none."], "structure": {"cell": {"a": 13.175, "b": 6.731, "c": 8.809, "beta": 128.27}, "sites": [["Fe", "4e", 0, 0.2615, 0.25], ["C", "8f", 0.0587, 0.056, 0.5881], ["O", "8f", 0.095, 0.2095, 0.5518], ["O", "8f", 0.1094, -0.0134, 0.7527], ["N", "8f", 0.1504, 0.4624, 0.3243], ["H", "8f", 0.129, 0.4208, 0.7349], ["H", "8f", 0.2021, 0.4828, 0.9614], ["H", "8f", 0.2157, 0.3776, 0.327]], "relaxed_in": "r²SCAN+U+rVV10 (U = 2.5 eV on Fe)", "starting_structure": "a measured one from the Crystallography Open Database"}, "values": {"infrared_active_lines": 42, "strongest_line_cm-1": 1599, "its_intensity_km_per_mol": 1310, "total_intensity_km_per_mol": 6556, "highest_polar_longitudinal_frequency_cm-1": 3493, "lines": [{"frequency_cm-1": 72, "symmetry": "Bg", "relative_intensity": null, "raman_active": true, "kinetic_energy": "O 69%, Fe 18%", "motion": "turns C₂O₄ groups"}, {"frequency_cm-1": 86, "symmetry": "Bu (⊥ b)", "relative_intensity": 1, "raman_active": false, "kinetic_energy": "O 56%, N 21%, C 16%", "motion": "shifts C₂O₄ groups"}, {"frequency_cm-1": 94, "symmetry": "Bg", "relative_intensity": null, "raman_active": true, "kinetic_energy": "O 51%, Fe 33%", "motion": "turns C₂O₄ groups"}, {"frequency_cm-1": 101, "symmetry": "Ag", "relative_intensity": null, "raman_active": true, "kinetic_energy": "O 56%, N 26%", "motion": "turns C₂O₄ groups"}, {"frequency_cm-1": 110, "symmetry": "Au (∥ b)", "relative_intensity": 0, "raman_active": false, "kinetic_energy": "O 40%, N 34%"}, {"frequency_cm-1": 120, "symmetry": "Bg", "relative_intensity": null, "raman_active": true, "kinetic_energy": "N 62%, H 17%", "motion": "shifts NH₃ groups"}, {"frequency_cm-1": 125, "symmetry": "Bu (⊥ b)", "relative_intensity": 0, "raman_active": false, "kinetic_energy": "O 49%, N 18%"}, {"frequency_cm-1": 129, "symmetry": "Ag", "relative_intensity": null, "raman_active": true, "kinetic_energy": "N 51%, O 22%", "motion": "shifts NH₃ groups"}, {"frequency_cm-1": 136, "symmetry": "Au (∥ b)", "relative_intensity": 1, "raman_active": false, "kinetic_energy": "O 42%, Fe 20%, N 17%"}, {"frequency_cm-1": 150, "symmetry": "Bu (⊥ b)", "relative_intensity": 3, "raman_active": false, "kinetic_energy": "O 30%, N 28%, Fe 27%"}, {"frequency_cm-1": 154, "symmetry": "Ag", "relative_intensity": null, "raman_active": true, "kinetic_energy": "Fe 52%, N 23%"}, {"frequency_cm-1": 169, "symmetry": "Au (∥ b)", "relative_intensity": 0, "raman_active": false, "kinetic_energy": "N 40%, O 31%"}, {"frequency_cm-1": 173, "symmetry": "Bg", "relative_intensity": null, "raman_active": true, "kinetic_energy": "Fe 65%, O 27%"}, {"frequency_cm-1": 182, "symmetry": "Bg", "relative_intensity": null, "raman_active": true, "kinetic_energy": "N 73%, H 22%", "motion": "shifts NH₃ groups"}, {"frequency_cm-1": 193, "symmetry": "Au (∥ b)", "relative_intensity": 1, "raman_active": false, "kinetic_energy": "O 75%", "motion": "bends C₂O₄ groups"}, {"frequency_cm-1": 197, "symmetry": "Bu (⊥ b)", "relative_intensity": 5, "raman_active": false, "kinetic_energy": "O 61%, Fe 17%"}, {"frequency_cm-1": 199, "symmetry": "Ag", "relative_intensity": null, "raman_active": true, "kinetic_energy": "O 43%, N 29%"}, {"frequency_cm-1": 200, "symmetry": "Bg", "relative_intensity": null, "raman_active": true, "kinetic_energy": "O 61%, N 21%", "motion": "turns C₂O₄ groups"}, {"frequency_cm-1": 206, "symmetry": "Bu (⊥ b)", "relative_intensity": 3, "raman_active": false, "kinetic_energy": "N 60%, H 23%", "motion": "shifts NH₃ groups"}, {"frequency_cm-1": 221, "symmetry": "Au (∥ b)", "relative_intensity": 2, "raman_active": false, "kinetic_energy": "N 42%, O 37%, H 16%"}, {"frequency_cm-1": 222, "symmetry": "Ag", "relative_intensity": null, "raman_active": true, "kinetic_energy": "O 59%, N 28%", "motion": "turns C₂O₄ groups"}, {"frequency_cm-1": 236, "symmetry": "Ag", "relative_intensity": null, "raman_active": true, "kinetic_energy": "O 72%", "motion": "turns C₂O₄ groups"}, {"frequency_cm-1": 239, "symmetry": "Bg", "relative_intensity": null, "raman_active": true, "kinetic_energy": "O 49%, H 26%, Fe 20%", "motion": "stretches Fe–O"}, {"frequency_cm-1": 258, "symmetry": "Bu (⊥ b)", "relative_intensity": 0, "raman_active": false, "kinetic_energy": "H 91%", "motion": "turns NH₃ groups"}, {"frequency_cm-1": 258, "symmetry": "Au (∥ b)", "relative_intensity": 3, "raman_active": false, "kinetic_energy": "H 38%, O 30%, Fe 19%"}, {"frequency_cm-1": 262, "symmetry": "Ag", "relative_intensity": null, "raman_active": true, "kinetic_energy": "H 76%, O 17%", "motion": "turns NH₃ groups"}, {"frequency_cm-1": 268, "symmetry": "Bu (⊥ b)", "relative_intensity": 12, "raman_active": false, "kinetic_energy": "Fe 45%, O 37%", "motion": "stretches Fe–O"}, {"frequency_cm-1": 271, "symmetry": "Bg", "relative_intensity": null, "raman_active": true, "kinetic_energy": "H 74%", "motion": "turns NH₃ groups"}, {"frequency_cm-1": 271, "symmetry": "Au (∥ b)", "relative_intensity": 2, "raman_active": false, "kinetic_energy": "H 57%, O 20%", "motion": "turns NH₃ groups"}, {"frequency_cm-1": 365, "symmetry": "Bu (⊥ b)", "relative_intensity": 2, "raman_active": false, "kinetic_energy": "O 83%", "motion": "bends C₂O₄ groups"}, {"frequency_cm-1": 383, "symmetry": "Bu (⊥ b)", "relative_intensity": 2, "raman_active": false, "kinetic_energy": "N 57%, Fe 20%", "motion": "shifts NH₃ groups"}, {"frequency_cm-1": 387, "symmetry": "Bg", "relative_intensity": null, "raman_active": true, "kinetic_energy": "N 56%, Fe 24%", "motion": "shifts NH₃ groups"}, {"frequency_cm-1": 388, "symmetry": "Au (∥ b)", "relative_intensity": 0, "raman_active": false, "kinetic_energy": "N 60%, O 21%", "motion": "shifts NH₃ groups"}, {"frequency_cm-1": 395, "symmetry": "Ag", "relative_intensity": null, "raman_active": true, "kinetic_energy": "N 68%, Fe 16%", "motion": "shifts NH₃ groups"}, {"frequency_cm-1": 402, "symmetry": "Au (∥ b)", "relative_intensity": 2, "raman_active": false, "kinetic_energy": "O 73%", "motion": "bends C₂O₄ groups"}, {"frequency_cm-1": 475, "symmetry": "Bu (⊥ b)", "relative_intensity": 5, "raman_active": false, "kinetic_energy": "C 66%, O 29%", "motion": "bends C₂O₄ groups"}, {"frequency_cm-1": 487, "symmetry": "Bg", "relative_intensity": null, "raman_active": true, "kinetic_energy": "O 86%", "motion": "bends C₂O₄ groups"}, {"frequency_cm-1": 488, "symmetry": "Au (∥ b)", "relative_intensity": 1, "raman_active": false, "kinetic_energy": "C 66%, O 33%", "motion": "bends C₂O₄ groups"}, {"frequency_cm-1": 507, "symmetry": "Ag", "relative_intensity": null, "raman_active": true, "kinetic_energy": "O 87%", "motion": "bends C₂O₄ groups"}, {"frequency_cm-1": 581, "symmetry": "Bu (⊥ b)", "relative_intensity": 5, "raman_active": false, "kinetic_energy": "H 84%", "motion": "turns NH₃ groups"}, {"frequency_cm-1": 587, "symmetry": "Ag", "relative_intensity": null, "raman_active": true, "kinetic_energy": "H 61%, O 26%", "motion": "turns NH₃ groups"}, {"frequency_cm-1": 589, "symmetry": "Bg", "relative_intensity": null, "raman_active": true, "kinetic_energy": "O 68%, H 17%", "motion": "bends C₂O₄ groups"}, {"frequency_cm-1": 594, "symmetry": "Ag", "relative_intensity": null, "raman_active": true, "kinetic_energy": "O 56%, H 27%", "motion": "bends C₂O₄ groups"}, {"frequency_cm-1": 597, "symmetry": "Au (∥ b)", "relative_intensity": 0, "raman_active": false, "kinetic_energy": "H 90%", "motion": "turns NH₃ groups"}, {"frequency_cm-1": 604, "symmetry": "Bg", "relative_intensity": null, "raman_active": true, "kinetic_energy": "H 72%", "motion": "turns NH₃ groups"}, {"frequency_cm-1": 633, "symmetry": "Bu (⊥ b)", "relative_intensity": 8, "raman_active": false, "kinetic_energy": "H 87%", "motion": "turns NH₃ groups"}, {"frequency_cm-1": 636, "symmetry": "Au (∥ b)", "relative_intensity": 14, "raman_active": false, "kinetic_energy": "H 88%", "motion": "turns NH₃ groups"}, {"frequency_cm-1": 655, "symmetry": "Ag", "relative_intensity": null, "raman_active": true, "kinetic_energy": "H 90%", "motion": "turns NH₃ groups"}, {"frequency_cm-1": 664, "symmetry": "Bg", "relative_intensity": null, "raman_active": true, "kinetic_energy": "H 86%", "motion": "turns NH₃ groups"}, {"frequency_cm-1": 787, "symmetry": "Bu (⊥ b)", "relative_intensity": 10, "raman_active": false, "kinetic_energy": "O 73%, C 25%", "motion": "bends C₂O₄ groups"}, {"frequency_cm-1": 789, "symmetry": "Au (∥ b)", "relative_intensity": 3, "raman_active": false, "kinetic_energy": "O 74%, C 25%", "motion": "bends C₂O₄ groups"}, {"frequency_cm-1": 856, "symmetry": "Bg", "relative_intensity": null, "raman_active": true, "kinetic_energy": "C 88%", "motion": "bends C₂O₄ groups"}, {"frequency_cm-1": 857, "symmetry": "Ag", "relative_intensity": null, "raman_active": true, "kinetic_energy": "C 89%", "motion": "bends C₂O₄ groups"}, {"frequency_cm-1": 904, "symmetry": "Bg", "relative_intensity": null, "raman_active": true, "kinetic_energy": "O 73%, C 26%", "motion": "stretches C–C"}, {"frequency_cm-1": 906, "symmetry": "Ag", "relative_intensity": null, "raman_active": true, "kinetic_energy": "O 74%, C 26%", "motion": "stretches C–C"}, {"frequency_cm-1": 1291, "symmetry": "Bu (⊥ b)", "relative_intensity": 31, "raman_active": false, "kinetic_energy": "H 82%", "motion": "bends NH₃ groups"}, {"frequency_cm-1": 1291, "symmetry": "Au (∥ b)", "relative_intensity": 14, "raman_active": false, "kinetic_energy": "H 83%", "motion": "bends NH₃ groups"}, {"frequency_cm-1": 1299, "symmetry": "Ag", "relative_intensity": null, "raman_active": true, "kinetic_energy": "H 86%", "motion": "bends NH₃ groups"}, {"frequency_cm-1": 1305, "symmetry": "Bg", "relative_intensity": null, "raman_active": true, "kinetic_energy": "H 86%", "motion": "bends NH₃ groups"}, {"frequency_cm-1": 1342, "symmetry": "Bu (⊥ b)", "relative_intensity": 13, "raman_active": false, "kinetic_energy": "O 54%, C 43%", "motion": "stretches C–O symmetrically"}, {"frequency_cm-1": 1346, "symmetry": "Au (∥ b)", "relative_intensity": 6, "raman_active": false, "kinetic_energy": "O 54%, C 44%", "motion": "stretches C–O symmetrically"}, {"frequency_cm-1": 1440, "symmetry": "Bg", "relative_intensity": null, "raman_active": true, "kinetic_energy": "C 64%, O 36%", "motion": "stretches C–O symmetrically"}, {"frequency_cm-1": 1440, "symmetry": "Ag", "relative_intensity": null, "raman_active": true, "kinetic_energy": "C 64%, O 36%", "motion": "stretches C–O symmetrically"}, {"frequency_cm-1": 1599, "symmetry": "Bu (⊥ b)", "relative_intensity": 100, "raman_active": false, "kinetic_energy": "C 57%, O 24%, H 18%", "motion": "stretches C–O antisymmetrically"}, {"frequency_cm-1": 1614, "symmetry": "Bg", "relative_intensity": null, "raman_active": true, "kinetic_energy": "C 66%, O 21%", "motion": "stretches C–O antisymmetrically"}, {"frequency_cm-1": 1616, "symmetry": "Au (∥ b)", "relative_intensity": 27, "raman_active": false, "kinetic_energy": "H 49%, C 34%"}, {"frequency_cm-1": 1625, "symmetry": "Ag", "relative_intensity": null, "raman_active": true, "kinetic_energy": "C 69%, O 22%", "motion": "stretches C–O antisymmetrically"}, {"frequency_cm-1": 1658, "symmetry": "Bg", "relative_intensity": null, "raman_active": true, "kinetic_energy": "H 95%", "motion": "bends NH₃ groups"}, {"frequency_cm-1": 1661, "symmetry": "Au (∥ b)", "relative_intensity": 0, "raman_active": false, "kinetic_energy": "H 95%", "motion": "bends NH₃ groups"}, {"frequency_cm-1": 1665, "symmetry": "Bu (⊥ b)", "relative_intensity": 13, "raman_active": false, "kinetic_energy": "H 85%", "motion": "bends NH₃ groups"}, {"frequency_cm-1": 1665, "symmetry": "Ag", "relative_intensity": null, "raman_active": true, "kinetic_energy": "H 87%", "motion": "bends NH₃ groups"}, {"frequency_cm-1": 1679, "symmetry": "Bg", "relative_intensity": null, "raman_active": true, "kinetic_energy": "H 82%", "motion": "bends NH₃ groups"}, {"frequency_cm-1": 1682, "symmetry": "Ag", "relative_intensity": null, "raman_active": true, "kinetic_energy": "H 95%", "motion": "bends NH₃ groups"}, {"frequency_cm-1": 1684, "symmetry": "Bu (⊥ b)", "relative_intensity": 18, "raman_active": false, "kinetic_energy": "H 88%", "motion": "bends NH₃ groups"}, {"frequency_cm-1": 1695, "symmetry": "Au (∥ b)", "relative_intensity": 45, "raman_active": false, "kinetic_energy": "H 47%, C 35%, O 16%"}, {"frequency_cm-1": 3369, "symmetry": "Bu (⊥ b)", "relative_intensity": 22, "raman_active": false, "kinetic_energy": "H 97%", "motion": "stretches N–H symmetrically"}, {"frequency_cm-1": 3371, "symmetry": "Bg", "relative_intensity": null, "raman_active": true, "kinetic_energy": "H 97%", "motion": "stretches N–H symmetrically"}, {"frequency_cm-1": 3378, "symmetry": "Ag", "relative_intensity": null, "raman_active": true, "kinetic_energy": "H 97%", "motion": "stretches N–H symmetrically"}, {"frequency_cm-1": 3382, "symmetry": "Au (∥ b)", "relative_intensity": 30, "raman_active": false, "kinetic_energy": "H 97%", "motion": "stretches N–H symmetrically"}, {"frequency_cm-1": 3453, "symmetry": "Ag", "relative_intensity": null, "raman_active": true, "kinetic_energy": "H 92%", "motion": "stretches N–H antisymmetrically"}, {"frequency_cm-1": 3453, "symmetry": "Au (∥ b)", "relative_intensity": 27, "raman_active": false, "kinetic_energy": "H 92%", "motion": "stretches N–H antisymmetrically"}, {"frequency_cm-1": 3463, "symmetry": "Bu (⊥ b)", "relative_intensity": 33, "raman_active": false, "kinetic_energy": "H 92%", "motion": "stretches N–H antisymmetrically"}, {"frequency_cm-1": 3464, "symmetry": "Bg", "relative_intensity": null, "raman_active": true, "kinetic_energy": "H 92%", "motion": "stretches N–H antisymmetrically"}, {"frequency_cm-1": 3483, "symmetry": "Bu (⊥ b)", "relative_intensity": 35, "raman_active": false, "kinetic_energy": "H 92%", "motion": "stretches N–H antisymmetrically"}, {"frequency_cm-1": 3483, "symmetry": "Ag", "relative_intensity": null, "raman_active": true, "kinetic_energy": "H 92%", "motion": "stretches N–H antisymmetrically"}, {"frequency_cm-1": 3484, "symmetry": "Bg", "relative_intensity": null, "raman_active": true, "kinetic_energy": "H 92%", "motion": "stretches N–H antisymmetrically"}, {"frequency_cm-1": 3487, "symmetry": "Au (∥ b)", "relative_intensity": 0, "raman_active": false, "kinetic_energy": "H 92%", "motion": "stretches N–H antisymmetrically"}]}, "ground_state": {"method": "r²SCAN+U+rVV10", "program": "dft", "energy_above_hull_meV_per_atom": 54, "magnetic_order": "antiferromagnetic"}, "notes_on_the_results": {"notes": ["The Born charges, as means over directions and each element's atoms, are 2.10 for Fe, 1.49 for C, −1.35 for O, −0.82 for N and 0.33 for H. A line's dipole needn't follow from the mean Born charges, since their principal values run from 1.69 to 2.52 for Fe, from 0.37 to 2.98 for C, from −2.41 to −0.62 for O, from −1.11 to −0.54 for N and from 0.14 to 0.73 for H."]}, "run_times": {"this_property": ["r²SCAN+U+rVV10 finite-difference Γ-point phonons with their ground state (30 atoms, 48 k-points, spin-polarised): 28 min on 16 vCPUs (AMD EPYC).", "r²SCAN+U+rVV10 single point with Berry-phase polarisation, 46 runs (30 atoms, 5×5×5 k-mesh, spin-polarised): 31 to 70 s each on 16 vCPUs (AMD EPYC), summing to 45 min.", "HSE06 single point (30 atoms, 18 k-points, spin-polarised): 5.0 min on 16 vCPUs (AMD EPYC).", "HSE06 DFPT permittivity and Born charges with their ground state (30 atoms, 18 k-points, further k-points of its own for the field's response, spin-polarised): 4.1 min on 32 vCPUs (AMD EPYC).", "Together these used 23 vCPU-hours."]}}